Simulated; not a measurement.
{"formula": "LaPdAs2", "space_group": "Cmcm", "property": "optical response and colour of a metal", "method": {"name": "r²SCAN", "program": "dft", "known_error": "In our tests on 21 metals, its reflectance near 633 nm missed the measured one by 4 percentage points in the median, but by 19 to 28 in copper, TiN and AuAl₂, and in an earlier test by 38 in VN."}, "notes": ["The spectrum is that of independent particles, without local fields or spin–orbit coupling. The free electrons' damping isn't calculated, but taken as 0.1 eV. The transitions between bands are smeared by 0.1 eV, and their lifetimes, which would smooth peaks and dips, are left out.", "A reflectance is a flat surface's at normal incidence, and the colour is that of its mirror reflection in daylight. They and ε are means over polarisations. The film is free-standing and has that mean ε, and the sunlight is AM1.5G. The sphere is far smaller than the wavelength, and a value for a range is a mean over photon energy.", "r²SCAN misplaces the f levels of La, so the transitions from or to them are unreliable.", "The lowest plasmon is taken as the first energy at which ε₁ rises through zero with an ε₂ under 2, or under 5 if that zero is sharp. The strongest peak of energy loss can lie far higher. Over 8 eV ε₁ often grazes zero, so the plasmon can be many eV wide, and another zero could have counted. Its energy hasn't been tested against measurement."], "caution": "The crystal's structure or ground state is in some doubt; see the notes after the results.", "values": {"unscreened_plasma_energy_of_free_electrons_eV": 4.64, "least_unscreened_plasma_energy_over_polarisations_eV": 2.25, "polarisation_of_plasmon_and_onset": "along c", "lowest_plasmon_eV": 12.57, "interband_onset_eV": null, "reflectance_percent": {"450 nm": 45, "550 nm": 49, "633 nm": 50, "650 nm": 49}, "permittivity_at_633_nm": {"ε1": 3.5, "ε2": 16}, "interband_ε2": {"0.5 eV": 33, "0.75 eV": 20, "1 eV": 17, "1.25 eV": 15, "1.5 eV": 13, "2 eV": 16, "3 eV": 11, "5 eV": 8.0}, "colour_CIELAB": {"L*": 75, "a*": 0, "b*": 4, "C*": 4}, "sunlight_absorbed_by_an_opaque_piece_percent": 46, "daylight_through_a_10_nm_film_percent": 29, "width_of_hyperbolic_range_eV": 0.0, "absorption_of_a_small_sphere_in_water_um2_per_um3": {"400 to 700 nm": 17, "700 to 1350 nm": 6.5}, "mean_interband_ε2_from_800_to_2500_nm": 18}, "structure": {"cell": {"a": 4.44, "b": 16.433, "c": 4.76}, "sites": [["La", "4c", 0, 0.1092, 0.25], ["Pd", "4c", 0, 0.3173, 0.25], ["As", "4c", 0, 0.4692, 0.25], ["As", "4c", 0, 0.7459, 0.25]], "relaxed_in": "r²SCAN", "starting_structure": "a calculated one from the Alexandria database"}, "ground_state": {"method": "r²SCAN", "program": "dft", "energy_above_hull_meV_per_atom": 65, "magnetic_order": "none"}, "notes_on_the_results": {"notes": ["The free electrons' plasma energy is 4.64 eV (4.1 along a, 2.3 along b and 6.5 along c). The plasmon is given for light polarised along c, where the crystal conducts best. With the transitions between bands, the lowest plasmon lies at 12.57 eV, where that polarisation's ε₁ rises through zero and ε₂, with the free electrons' part, is 1.2.", "Up to 8 eV, the mean ε₂ of the transitions between bands has a local peak of 16 at 2.0 eV. For light polarised along c, the ε₂ of the transitions between bands is already over 1 at 0.3 eV, the lowest energy that is looked at, so no onset is given. A clear window, in which it stays under 1 just above the plasmon, is looked for only where the plasmon lies under 5 eV.", "At 633 nm, by axis, ε is 5.0 + 12i along a, 13 + 21i along b and −7.2 + 16i along c. Depending on the polarisation, it reflects 39% along a, 49% along b and 61% along c, a contrast of 21 points by the unrounded values.", "The absorption of a small sphere of it in water has no strong, clear peak between 0.5 and 5 eV, but rises to 56 μm² per μm³ by 5 eV. The sphere's plasmon needs ε₁ near −3.5 and a small ε₂.", "From 0.48 eV to 6.07 eV, ε₁ is negative for one polarisation and positive for another. But to count as hyperbolic it has to be larger in size than ε₂ in both, and no such range is 0.05 eV wide. Within that stretch it comes nearest at 1.45 eV, where ε is −0.68 + 13i along a, 12 + 13i along b and −15 + 15i along c.", "The remaining notes are on the crystal's structure and ground state.", "Learned potentials relaxed some other structures of this formula and put them higher, and DFT didn't calculate them, so one may still be lower."]}, "run_times": {"this_property": ["r²SCAN single point with independent-particle optics (8 atoms, 336 k-points, 168-point k-mesh for the optics, 145 bands, k·p interpolation between the k-points): 1.7 min on 4 vCPUs (AMD EPYC)."]}}